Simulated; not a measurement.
{"formula": "C12H11ClN4O2", "space_group": "P-1", "property": "spin–orbit splittings at the band edges", "method": {"name": "r²SCAN with spin–orbit coupling", "program": "dft", "known_error": "In our tests on 11 semiconductors with no atom heavier than tellurium, r²SCAN's split-off energies were typically 5% under the measured ones (in Carrier and Wei, arXiv:cond-mat/0403409), while its gaps are usually too narrow, and its spin splittings have had only one test against measurement (Sakano et al., arXiv:1205.3005)."}, "notes": ["The bands, and so the gap, were made self-consistent with spin–orbit coupling, with no atom moved.", "The crystal has an inversion, which with time reversal keeps every level twofold, so no band's spins are split.", "Coordinates of k are in the reciprocal axes of the conventional cell.", "The remaining notes are on the crystal's structure and ground state.", "In a crystal of molecules, the gap in r²SCAN+rVV10 was typically 35 to 45% narrower than by G₀W₀ in our tests."], "structure": {"cell": {"a": 6.533, "b": 7.211, "c": 12.919, "alpha": 98.35, "beta": 98.07, "gamma": 90.51}, "sites": [["C", "2i", 0.0296, 0.2703, 0.4802], ["C", "2i", 0.0633, 0.1866, 0.2958], ["C", "2i", 0.1279, 0.9102, 0.7211], ["C", "2i", 0.1424, 0.2739, 0.3979], ["C", "2i", 0.1438, 0.6967, 0.1179], ["C", "2i", 0.1647, 0.8192, 0.5393], ["C", "2i", 0.1747, 0.1976, 0.207], ["C", "2i", 0.244, 0.9123, 0.6388], ["C", "2i", 0.2886, 0.4708, 0.7379], ["C", "2i", 0.3491, 0.7698, 0.1017], ["C", "2i", 0.3645, 0.5858, 0.8402], ["C", "2i", 0.4229, 0.2191, 0.0371], ["H", "2i", 0.0203, 0.7644, 0.0721], ["H", "2i", 0.0884, 0.338, 0.559], ["H", "2i", 0.1115, 0.1207, 0.1303], ["H", "2i", 0.1318, 0.7296, 0.2017], ["H", "2i", 0.1211, 0.5468, 0.0907], ["H", "2i", 0.1354, 0.4137, 0.7414], ["H", "2i", 0.1908, 0.9806, 0.7994], ["H", "2i", 0.2923, 0.3455, 0.4116], ["H", "2i", 0.2826, 0.5561, 0.6745], ["H", "2i", 0.3953, 0.9811, 0.6533], ["H", "2i", 0.3921, 0.3556, 0.7214], ["O", "2i", 0.281, 0.1141, 0.9926], ["O", "2i", 0.4657, 0.8699, 0.1686], ["N", "2i", 0.2744, 0.5991, 0.924], ["N", "2i", 0.3421, 0.2994, 0.223], ["N", "2i", 0.4037, 0.7169, 0.0008], ["N", "2i", 0.4531, 0.3089, 0.1421], ["Cl", "2i", 0.3089, 0.8082, 0.4355]], "relaxed_in": "r²SCAN+rVV10", "starting_structure": "a measured one from the Crystallography Open Database"}, "values": {"r²SCAN_gap_without_the_coupling_eV": 2.91, "r²SCAN_gap_with_the_coupling_eV": 2.91, "valence_top_at": "near k = (0.17, 0.04, −0.25)", "conduction_bottom_at": "near k = (0.42, 0.33, 0.17)", "valence_spin_splitting_meV": 0, "valence_spin_splitting_coefficient_α_eV_Å": 0, "conduction_spin_splitting_meV": 0, "conduction_spin_splitting_coefficient_α_eV_Å": 0}, "ground_state": {"method": "r²SCAN+rVV10", "program": "dft", "energy_above_hull_meV_per_atom": 301, "magnetic_order": "none"}, "notes_on_the_results": {"notes": ["Without the coupling, neither edge is a threefold level that lies clear of the other bands, so no split-off energy is given.", "The remaining notes are on the crystal's structure and ground state.", "Its volume ends 6% smaller than in the measured structure from which it began. The calculation leaves out thermal and zero-point expansion."]}, "run_times": {"this_property": ["r²SCAN single point, 2 runs (60 atoms): 11 s (24 k-points) and 37 s (80 k-points) on 16 vCPUs (Intel Xeon).", "r²SCAN single point with band energies, 3 runs (60 atoms, 24 k-points): from 10 s (bands at 30 k-points) to 35 s (bands at 105 k-points) on 16 vCPUs (AMD EPYC), summing to 56 s.", "r²SCAN+SOC single point with band energies (60 atoms, 24 k-points, with a search for the band edges over many further k-points): 52 s on 16 vCPUs (Intel Xeon).", "Together these used 42 vCPU-minutes."]}}